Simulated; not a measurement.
{"series": "Capture at the levels of N_C–Sn_C in diamond", "what_changes": "the charge", "about": "These values are gathered from the members' own records, and the series may have further members that aren't given here. A pair of members is compared in the methods that have both. The methods disagree on it if two put it in opposite orders, each by more than any stated margin, and it's otherwise too close to tell if one is within that margin. Signs are counted likewise. A percentage is null where the mean size is within the margin. Agreement between methods doesn't show that they're right.", "quantities": [{"quantity": "the level above the valence band, in eV", "methods_and_checks": ["DFT, in supercells of 120 to 224 sites, with the screened hybrid HSE06, r²SCAN with 1/ε∞ of exact exchange (DD-r²SCAN), the middle-range hybrid HISS and plain r²SCAN. Each has its own band edges and its own curves, along the line between the two charges' minima. A small v is a vacancy. HSE06's levels passed their lab check, missing 55 measured ones, mostly in Si, Ge and GaN, by 0.13 eV on average (10% of the gap), while HISS's and r²SCAN's failed it. HSE06's differences within a host missed by 0.14 eV, nearly their own mean size, its only three in oxides were about 0.4 eV too shallow, and no gate oxide or silicon nitride was checked."], "members": [{"member": "(+1/0)", "note": "Its own record has further notes.", "HSE06": 3.51, "DD-r²SCAN": 3.48, "HISS": 3.85, "r²SCAN": 2.84}, {"member": "(0/-1)", "HSE06": 3.83, "DD-r²SCAN": 4.01, "HISS": 4.29, "r²SCAN": 3.3}], "agreement": {"margin": 0.03, "all methods": {"on_each_member's_sign": {"agree": 2, "disagree": 0}, "on_each_pair's_order": {"agree": 1, "disagree": 0}}, "DD-r²SCAN against HSE06": {"on_each_member's_sign": {"agree": 2, "disagree": 0}, "on_each_pair's_order": {"agree": 1, "disagree": 0}, "mean_difference": 0.075, "mean_absolute_difference_as_percent_of_the_mean_size": 2.9, "mean_absolute_difference_in_changes_between_members_as_percent_of_their_mean_size": 65.6}, "HISS against HSE06": {"on_each_member's_sign": {"agree": 2, "disagree": 0}, "on_each_pair's_order": {"agree": 1, "disagree": 0}, "mean_difference": 0.4, "mean_absolute_difference_as_percent_of_the_mean_size": 10.9, "mean_absolute_difference_in_changes_between_members_as_percent_of_their_mean_size": 37.5}, "r²SCAN against HSE06": {"on_each_member's_sign": {"agree": 2, "disagree": 0}, "on_each_pair's_order": {"agree": 1, "disagree": 0}, "mean_difference": -0.6, "mean_absolute_difference_as_percent_of_the_mean_size": 16.3, "mean_absolute_difference_in_changes_between_members_as_percent_of_their_mean_size": 43.7}}}, {"quantity": "the mean of the two charges' relaxation energies, in eV", "methods_and_checks": ["DFT, in supercells of 120 to 224 sites, with the screened hybrid HSE06, r²SCAN with 1/ε∞ of exact exchange (DD-r²SCAN), the middle-range hybrid HISS and plain r²SCAN. Each has its own band edges and its own curves, along the line between the two charges' minima. A small v is a vacancy. These missed their lab check: 20 in HSE06, mostly in GaN, were too large by 0.17 eV on average (53% of their mean), as an offset and not a factor, though changes within a host were good to 28%."], "members": [{"member": "(+1/0)", "note": "Its own record has further notes.", "HSE06": 1.48, "DD-r²SCAN": 1.56, "HISS": 1.76, "r²SCAN": 1.35}, {"member": "(0/-1)", "HSE06": 0.79, "DD-r²SCAN": 0.83, "HISS": 0.88, "r²SCAN": 0.74}], "agreement": {"margin": 0.03, "all methods": {"on_each_member's_sign": {"agree": 2, "disagree": 0}, "on_each_pair's_order": {"agree": 1, "disagree": 0}}, "DD-r²SCAN against HSE06": {"on_each_member's_sign": {"agree": 2, "disagree": 0}, "on_each_pair's_order": {"agree": 1, "disagree": 0}, "mean_difference": 0.06, "mean_absolute_difference_as_percent_of_the_mean_size": 5.3, "mean_absolute_difference_in_changes_between_members_as_percent_of_their_mean_size": 5.8}, "HISS against HSE06": {"on_each_member's_sign": {"agree": 2, "disagree": 0}, "on_each_pair's_order": {"agree": 1, "disagree": 0}, "mean_difference": 0.185, "mean_absolute_difference_as_percent_of_the_mean_size": 16.3, "mean_absolute_difference_in_changes_between_members_as_percent_of_their_mean_size": 27.5}, "r²SCAN against HSE06": {"on_each_member's_sign": {"agree": 2, "disagree": 0}, "on_each_pair's_order": {"agree": 1, "disagree": 0}, "mean_difference": -0.09, "mean_absolute_difference_as_percent_of_the_mean_size": 7.9, "mean_absolute_difference_in_changes_between_members_as_percent_of_their_mean_size": 11.6}}}]}